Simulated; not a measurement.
{"formula": "SrPt2Bi2", "space_group": "P2_1/m", "property": "optical response and colour of a metal", "method": {"name": "r²SCAN+rVV10", "program": "dft", "known_error": "In our tests on 21 metals, its reflectance near 633 nm missed the measured one by 4 percentage points in the median, but by 19 to 28 in copper, TiN and AuAl₂, and in an earlier test by 38 in VN."}, "notes": ["The spectrum is that of independent particles, without local fields or spin–orbit coupling. The free electrons' damping isn't calculated, but taken as 0.1 eV. The transitions between bands are smeared by 0.1 eV, and their lifetimes, which would smooth peaks and dips, are left out.", "A reflectance is a flat surface's at normal incidence, and the colour is that of its mirror reflection in daylight. They and ε are means over polarisations. The film is free-standing and has that mean ε, and the sunlight is AM1.5G. The sphere is far smaller than the wavelength, and a value for a range is a mean over photon energy.", "The lowest plasmon is taken as the first energy at which ε₁ rises through zero with an ε₂ under 2, or under 5 if that zero is sharp. The strongest peak of energy loss can lie far higher. Over 8 eV ε₁ often grazes zero, so the plasmon can be many eV wide, and another zero could have counted. Its energy hasn't been tested against measurement."], "caution": "The crystal's structure or ground state is in some doubt; see the notes after the results.", "structure": {"cell": {"a": 5.047, "b": 4.74, "c": 10.555, "beta": 94.17}, "sites": [["Sr", "2e", 0.2361, 0.25, 0.2401], ["Pt", "2e", 0.2666, 0.25, 0.6265], ["Pt", "2e", 0.8322, 0.25, 0.9989], ["Bi", "2e", 0.3142, 0.25, 0.8845], ["Bi", "2e", 0.752, 0.25, 0.5078]], "relaxed_in": "r²SCAN+rVV10", "starting_structure": "a calculated one, made by putting other elements into a structure from the Materials Project or the Crystallography Open Database and relaxing it with the learned potential PET-OMat"}, "values": {"unscreened_plasma_energy_of_free_electrons_eV": 3.53, "least_unscreened_plasma_energy_over_polarisations_eV": 2.57, "polarisation_of_plasmon_and_onset": "in the direction in which the crystal conducts best", "lowest_plasmon_eV": 11.43, "interband_onset_eV": null, "reflectance_percent": {"450 nm": 40, "550 nm": 46, "633 nm": 50, "650 nm": 52}, "permittivity_at_633_nm": {"ε1": -1.9, "ε2": 12}, "interband_ε2": {"0.5 eV": 75, "0.75 eV": 47, "1 eV": 32, "1.25 eV": 22, "1.5 eV": 16, "2 eV": 12, "3 eV": 12, "5 eV": 7.5}, "plasmonic_quality_−ε1/ε2_at_633_nm": 0.16, "colour_CIELAB": {"L*": 73, "a*": 2, "b*": 6, "C*": 6}, "sunlight_absorbed_by_an_opaque_piece_percent": 44, "daylight_through_a_10_nm_film_percent": 36, "width_of_hyperbolic_range_eV": 0.0, "absorption_of_a_small_sphere_in_water_um2_per_um3": {"400 to 700 nm": 20, "700 to 1350 nm": 6.8}, "mean_interband_ε2_from_800_to_2500_nm": 36}, "ground_state": {"method": "r²SCAN+rVV10", "program": "dft", "energy_above_hull_meV_per_atom": 25, "magnetic_order": "none"}, "notes_on_the_results": {"notes": ["The free electrons' plasma energy is 3.53 eV (4.1 along b, 3.8 along a and 2.6 perpendicular to the ab plane). The plasmon is given for light polarised in the direction in which the crystal conducts best. That polarisation's ε₁ first rises through zero at 2.21 eV, but with an ε₂ of 9.7 that is too damped to count as a plasmon. The lowest zero that is sharp, or has little loss, is the plasmon at 11.43 eV.", "For light polarised in the direction in which the crystal conducts best, the ε₂ of the transitions between bands is already over 1 at 0.3 eV, the lowest energy that is looked at, so no onset is given. A clear window, in which it stays under 1 just above the plasmon, is looked for only where the plasmon lies under 5 eV.", "At 633 nm, by axis, ε is −4.8 + 12i at 18° from a, −2.9 + 11i along b and 2.1 + 14i at 22° from c. Depending on the polarisation, the reflectance runs from 46 to 54%, a contrast of 9 points by the unrounded values.", "The absorption of a small sphere of it in water has no strong, clear peak between 0.5 and 5 eV, but rises to 62 μm² per μm³ by 5 eV. The sphere's plasmon needs ε₁ near −3.5 and a small ε₂.", "From 1.54 eV to 5.74 eV, ε₁ is negative for one polarisation and positive for another. But to count as hyperbolic it has to be larger in size than ε₂ in both, and no such range is 0.05 eV wide. Within that stretch it comes nearest at 3.36 eV, where ε is −2.3 + 9.4i perpendicular to the bc plane and 2.3 + 9.2i along c.", "The remaining notes are on the crystal's structure and ground state.", "Learned potentials relaxed some other structures of this formula and put them higher, and DFT didn't calculate them, so one may still be lower."]}, "run_times": {"this_property": ["r²SCAN+rVV10 single point with independent-particle optics (10 atoms, 252 k-points, 126-point k-mesh for the optics, 178 bands, k·p interpolation between the k-points): 50 s on 16 vCPUs (AMD EPYC)."]}}